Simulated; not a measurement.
{"formula": "HfCo4In", "space_group": "F-43m", "property": "plasma frequency and Fermi velocity", "method": {"name": "r²SCAN", "program": "The DFT code and BoltzTraP2 26.3.1", "known_error": "In our tests on 28 metals, its plasma frequencies missed the measured ones by 13% in the median and were mostly too high, most of all in the magnets Fe and FeSn, at 1.7 and 2.6 times the measured."}, "notes": ["BoltzTraP2 interpolated the bands from 220 irreducible k-points. The sums over the Fermi surface are at 300 K, without spin–orbit coupling. The plasma frequency is Drude's, unscreened. All electrons are taken to have one mean free path λ, which isn't calculated. Correlations that make electrons heavier are left out.", "These are the figures of the magnetic order that is given, and can change much with that order.", "The remaining notes are on the crystal's structure and ground state.", "r²SCAN puts the magnetic metals Cr, Fe and Co too low in energy beside many of their compounds, so one that has been made can seem unstable, most of all where that element is among its competing phases.", "r²SCAN can give a metal moments that are too large, or that the real one lacks, and can choose the wrong order."], "values": {"plasma_frequency_eV": 3.26, "rms_fermi_velocity_1e5_m_per_s": 1.96, "resistivity_times_mean_free_path_1e-16_ohm_m2": 9.75, "spin_polarisation_of_current_percent": -2}, "structure": {"cell": {"a": 6.916}, "sites": [["Hf", "4a", 0, 0, 0], ["Co", "16e", 0.6262, 0.6262, 0.6262], ["In", "4c", 0.25, 0.25, 0.25]], "relaxed_in": "r²SCAN", "starting_structure": "a calculated one from the Alexandria database"}, "ground_state": {"method": "r²SCAN", "program": "dft", "energy_above_hull_meV_per_atom": 39, "magnetic_order": "ferromagnetic"}, "notes_on_the_results": {"notes": ["The mean plasma frequency is 2.28 eV for the majority spin and 2.32 eV for the minority spin, which add in squares. In these sums the two spins have 0.42 and 1.03 states per eV and atom, with root-mean-square velocities of 2.56 and 1.66 × 10⁵ m/s. With one relaxation time, the current's spin polarisation is 2%, in favour of the minority spin."]}, "run_times": {"this_property": ["r²SCAN single point with band energies, 2 runs (6 atoms, 10×10×10 k-mesh, spin-polarised): 27 s (bands at 45 k-points) and 31 s (bands at 104 k-points) on 4 vCPUs (AMD EPYC).", "r²SCAN single point with band energies, 3 runs (6 atoms, 10×10×10 k-mesh, spin-polarised): from 16 s (bands at 220 k-points) to 28 s (bands at 320 k-points) on 16 vCPUs (AMD EPYC), summing to 65 s.", "BoltzTraP2, band interpolation and Boltzmann transport, 3 runs (6 atoms, 14 bands): from 10 s (45 irreducible k-points) to 11 s (220 irreducible k-points) on 4 vCPUs (AMD EPYC), summing to 32 s.", "Together these used 23 vCPU-minutes."]}}